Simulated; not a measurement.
{"formula": "EuY2Se4", "space_group": "Pnma", "property": "magnetic ordering temperature, exchange couplings and magnons", "method": {"name": "r²SCAN+U (U = 5.4 eV on Eu) linear response, with a classical Monte Carlo", "program": "The DFT code and UppASD 6.0.2", "known_error": "It gave 0.5 to 2.9 times the measured one, and came within a quarter for none."}, "notes": ["These values belong to the calculated collinear order, which may well not be the real one, and another order would have others.", "The spins are turned slightly, with all the electrons free to relax, and the energy is mapped on E = −Σ J e·e over pairs of unit vectors, so a positive J favours parallel spins.", "The magnons are from linear spin-wave theory without anisotropy.", "The Curie–Weiss temperature is much rougher than an ordering temperature, and can have the wrong sign where couplings compete.", "A coupling's neighbours are the number of such pairs that an atom of its first site has, on average.", "With the same couplings, quantum spins S would have mean-field and Curie–Weiss temperatures (S + 1)/S times as large as these classical ones.", "The model leaves out the spins' dipolar energy, which matters where they order at a few kelvin.", "With a U the couplings and magnons may still be too strong. Classical spins order too low, which can hide that in the temperature.", "The remaining notes are on the crystal's structure and ground state.", "r²SCAN can make the volume of a compound of divalent Eu 5% too small.", "r²SCAN puts europium's filled 4f states too high, so the real gap may be much wider than r²SCAN's.", "r²SCAN+rVV10 can choose the wrong magnetic order, or give one to a crystal that really has none."], "caution": "The crystal's structure or ground state is in some doubt; see the notes after the results.", "values": {"neel_temperature_K": 4.8, "mean_field_temperature_K": 8.5, "curie_weiss_temperature_K": 4.3, "model_keeps_the_order": true, "magnon_bandwidth_meV": 1.1, "fastest_magnon_speed_km_per_s": 0.18, "slowest_magnon_speed_km_per_s": 0.08, "mean_spins_with_what_they_induce_μB": {"Eu": 7.0}, "chief_couplings": [{"pair": "Eu–Eu", "distance_Å": 4.1, "neighbours": 2, "spins": "parallel", "J_meV": 0.78}, {"pair": "Eu–Eu", "distance_Å": 6.7, "neighbours": 2, "spins": "opposed", "J_meV": -0.25}, {"pair": "Eu–Eu", "distance_Å": 7.69, "neighbours": 4, "spins": "parallel", "J_meV": 0.02}]}, "structure": {"cell": {"a": 12.409, "b": 4.105, "c": 14.817}, "sites": [["Eu", "4c", 0.2419, 0.25, 0.1645], ["Y", "4c", 0.0656, 0.25, 0.3893], ["Y", "4c", 0.0832, 0.25, 0.9021], ["Se", "4c", 0.091, 0.25, 0.5793], ["Se", "4c", 0.2933, 0.25, 0.8223], ["Se", "4c", 0.3668, 0.25, 0.5312], ["Se", "4c", 0.475, 0.25, 0.2845]], "relaxed_in": "r²SCAN+rVV10", "starting_structure": "a calculated one from the Materials Project"}, "ground_state": {"method": "r²SCAN+rVV10", "program": "dft", "energy_above_hull_meV_per_atom": 0, "magnetic_order": "antiferromagnetic", "kind_of_order_is_decided_in_this_method": false}, "notes_on_the_results": {"notes": ["Europium's couplings are weak, so they can be sensitive to the PAW data, to the U, and to the orbitals on which that acts, which here are orthogonalised pseudo-atomic ones.", "In this calculation it is an insulator.", "All of one atom's couplings add up to: Eu +2.20 meV. In such a sum each counts as positive where it favours this order. The model fades them out between 7 and 14 Å, and each sum is of the faded ones, though the chief couplings are given whole. In the model, parallel spins lie 0.55 meV per spin above this order, with the structure held.", "In the model this order is stable against every small turn, so no spiral, canting or other order lies lower.", "The response is on a k-mesh of 24 points, with a smearing of 0.05 eV.", "The remaining notes are on the crystal's structure and ground state.", "Learned potentials relaxed some other structures of this formula and put them higher, and DFT didn't calculate them, so one may still be lower.", "The magnetic order is undecided, since the lowest states are too close to rank with confidence."]}, "run_times": {"this_property": ["r²SCAN+U single point (28 atoms, 24 k-points, spin-polarised, light settings): 21 s on 16 vCPUs (AMD EPYC).", "r²SCAN+U single point with exchange couplings (28 atoms, 24 k-points, spin-polarised): 22 min on 16 vCPUs (Intel Xeon).", "UppASD, classical Heisenberg Monte Carlo temperature scan with the model's ground state and spin waves (4 spins and 112 couplings per cell, supercells of some thousands of spins): 87 s on 2 vCPUs (AMD EPYC).", "Together these used 6.0 vCPU-hours."]}}